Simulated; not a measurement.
{"formula": "Ba3ZnRu2O9", "space_group": "P6_3/mmc", "property": "band gap and magnetic moments under pressure", "method": {"name": "r²SCAN, from cells of slightly less and more volume with the shape and atoms relaxed, at 0 K", "program": "dft", "known_error": "In our tests of r²SCAN on nine mostly stiff crystals without moments, the gap's dE/d ln V was on average 1.0 eV from the measured one and its dE/dP 7 meV per GPa, though a soft crystal's error per GPa can be many times that, and those tests say nothing of a magnet's slopes."}, "notes": ["The remaining notes are on the crystal's structure and ground state.", "r²SCAN can choose the wrong magnetic order, or give one to a crystal that really has none."], "caution": "Some of these results are doubtful; see the notes after them.", "structure": {"cell": {"a": 5.779, "c": 14.187}, "sites": [["Ba", "2b", 0, 0, 0.25], ["Ba", "4f", "1/3", "2/3", 0.0898], ["Zn", "2a", 0, 0, 0], ["Ru", "4f", "1/3", "2/3", 0.654], ["O", "6h", 0.5164, 0.0328, 0.25], ["O", "12k", 0.1716, 0.3432, 0.5838]], "relaxed_in": "r²SCAN", "starting_structure": "a calculated one from the Materials Project"}, "values": {"gap_slope_with_pressure_meV_per_GPa": -6.1, "gap_slope_with_log_volume_eV": 0.74, "least_direct_gap_slope_with_log_volume_eV": 0.74, "log_moment_slope_with_log_volume": 0.24, "hydrostatic_bulk_modulus_GPa": 121}, "ground_state": {"method": "r²SCAN", "program": "dft", "energy_above_hull_meV_per_atom": 0, "band_gap_eV": 1.4, "magnetic_order": "antiferromagnetic"}, "notes_on_the_results": {"notes": ["With 2% less and more volume (steps of 0.02 in ln V), and the shape and atoms relaxed, in the same magnetic order, the pressure changes by +2.53 and −2.30 GPa, which is a bulk modulus of 121 GPa. Each 1% of volume changes a by 0.34% and c by 0.33%.", "The r²SCAN gap changes by −15 meV when squeezed and by +14 meV when stretched, so dE/d ln V is 0.74 eV and dE/dP is −6.1 meV per GPa.", "The gap stays direct, so the least direct gap has nearly the same slope.", "The integral of the spin density's size, which is 0.38 μB per atom, changes by −0.53% when squeezed and by +0.44% when stretched, so d ln m/d ln V is 0.24.", "A slope of under 1 eV in the volume is within the method's error, so even its sign is unsure.", "The remaining notes are on the crystal's structure and ground state.", "Against the structure on which the magnetic orders were first compared, the lowest one's relaxation strains the crystal by up to 1.9% and shifts atoms by up to 0.11 Å.", "Without a U, the gap in r²SCAN of a compound with moments on an open d shell can be several times too narrow.", "The ground state leaves out spin–orbit coupling, which is strong on Ru, and can change or remove the moments, and with them the order and any gap."]}, "run_times": {"this_property": ["r²SCAN relaxation in a fixed cell, 5 runs (30 atoms, 147 k-points, spin-polarised): from 25 s (1 step) to 72 s (4 steps) on 16 vCPUs, summing to 4.2 min.", "r²SCAN single point with band energies, 3 runs (30 atoms, 147 k-points, bands at 21 k-points, spin-polarised): 33 to 46 s each on 16 vCPUs, summing to 2.0 min.", "Together these used 1.7 vCPU-hours."]}}